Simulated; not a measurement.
{"formula": "Ta2PdS6", "space_group": "C2/m", "property": "point defect", "of": {"defect": "Ti on Ta's site"}, "method": {"name": "HSE06 supercell at one k-point, with the atoms held where r²SCAN+rVV10 left them after a search in PBEsol, and corrected for its size", "program": "VASP 6.6.1, with our DFT code for the band gap and the permittivities, and pydefect 0.10.1 for the correction", "known_error": "Only two deep acceptors' levels were checked, which were 0.06 and 0.13 eV deeper than measured; those tests had no host whose gap r²SCAN closes."}, "notes": ["Charges from +1 to −1 were calculated, in a supercell of 54 atoms whose images lie 9.8 Å apart. There, at one mean-value k-point, away from Γ, VASP relaxed eight defect structures with PBEsol, and then, with r²SCAN+rVV10, the best at each charge that the defect held. A relaxation stops, often at its first step in the second functional, once it is predicted to gain under 4 meV more in the first or 8 meV in the second, and that gain is counted. One that runs out of steps may have up to 50 meV left. The size correction (after Kumagai and Oba) uses a static permittivity of 6 to 62 by axis, from our DFT code's perturbation theory with r²SCAN. That functional gives this crystal next to no gap, so the permittivity is a rough one, from a coarse k-mesh that avoids the points of high symmetry, and with the response to a field in HSE06.", "A shallow level's depth isn't the hybrid's own, since the model takes its mass and permittivity from the study in r²SCAN.", "The values leave out spin–orbit coupling."], "caution": "Some of these results are doubtful; see the notes after them.", "values": {"host_band_gap_eV": 0.3, "stable_charges": [0, -1], "transition_levels": [{"charges": "0/-1", "above_valence_band_eV": 0.01, "below_conduction_band_eV": 0.29, "kind": "shallow acceptor"}]}, "structure": {"cell": {"a": 11.893, "b": 3.278, "c": 9.992, "beta": 115.71}, "sites": [["Pd", "2a", 0, 0, 0], ["Ta", "4i", 0.3151, 0, 0.7059], ["S", "4i", 0.0128, 0, 0.241], ["S", "4i", 0.2172, 0, 0.1277], ["S", "4i", 0.3397, 0, 0.4592]], "relaxed_in": "r²SCAN+rVV10", "starting_structure": "a measured one from the Crystallography Open Database"}, "ground_state": {"method": "r²SCAN+rVV10", "program": "our DFT code", "energy_above_hull_meV_per_atom": 0, "magnetic_order": "none"}, "notes_on_the_results": {"notes": ["VASP then ran HSE06 on two of the defect's structures and on the perfect cell, with the atoms held. Those are the states that were stable in r²SCAN or might become so, with any other spin that lay lowest in PBEsol but that neither of the two could hold, and the hybrid hasn't tested any other charge. The valence-band top is the perfect cell's highest level, moved by r²SCAN's step from its k-point to the true top, and the gap of 0.3 eV is HSE06's by our DFT code.", "As the Fermi level rises through the gap, the defect's charge goes from 0 to −1. (0/−1) is shallow: no deeper state of its hole was found, and a hydrogen-like model with a calculated band mass of 0.26 free-electron masses binds it by roughly 0.011 eV. No positive state was found to be stable in the gap.", "Counting from the valence-band top, the study from r²SCAN+rVV10's energies, in the same gap, has (0/−1) shallow, about 0.011 eV from the valence-band top by a hydrogen-like model.", "At a charge of −1, it has 7 S at 2.45 to 2.59 Å, where Ta had 7 S at 2.48 to 2.60 Å.", "Where Ti has a partly filled d or f shell, its levels are less sure, since its structures and spins come from semilocal functionals, and a hybrid too can misplace such a shell. This method can miss carriers that trap themselves on low-spin Co in its oxides, so it may miss one on Pd here, and a shallow level may in truth be deep.", "With so narrow a gap in r²SCAN the bands are far from parabolic, so the band mass is rough, and so is a shallow level's depth. Only the nearest neighbours are listed, so longer bonds may be left out.", "In r²SCAN+rVV10 the crystal's bands meet or nearly do, so its step to the valence-band top is rough.", "The remaining notes are on the crystal's structure and ground state.", "The ground state's bands, in r²SCAN+rVV10, touch or overlap only slightly, and that functional can close a real gap."]}, "run_times": {"this_property": ["Our DFT code, r²SCAN single point (9 atoms, 54 k-points): 6 s on 4 vCPUs (AMD EPYC).", "Our DFT code, r²SCAN single point (9 atoms, 525 k-points): 9 s on 16 vCPUs (AMD EPYC).", "Our DFT code, r²SCAN single point with band energies, 3 runs (9 atoms, 288 k-points): from 7 s (bands at 63 k-points) to 29 s (bands at 1,215 k-points) on 16 vCPUs, summing to 50 s.", "Our DFT code, r²SCAN single point with band energies (9 atoms, 288 k-points, bands at 25 k-points): 15 s on 4 vCPUs (AMD EPYC).", "Our DFT code, HSE06 single point with band energies, 3 runs (9 atoms, 108 k-points): from 2.1 min (bands at 6 k-points) to 2.4 min (bands at 11 k-points) on 16 vCPUs (AMD EPYC), summing to 6.8 min.", "Our DFT code, HSE06 single point (9 atoms, 108 k-points): 93 s on 16 vCPUs (AMD EPYC).", "Our DFT code, r²SCAN single point with band energies (9 atoms, 108 k-points, bands at 4 k-points): 9 s on 4 vCPUs (AMD EPYC).", "Our DFT code, r²SCAN DFPT permittivity and Born charges with their ground state, stopped by an error (9 atoms, 54 k-points): 70 s on 16 vCPUs (AMD EPYC).", "Our DFT code, HSE06 DFPT permittivity and Born charges with their ground state (9 atoms, 54 k-points): 29 min on 16 vCPUs (AMD EPYC).", "Our DFT code, r²SCAN DFPT Γ-point phonons with their ground state (9 atoms, 54 k-points): 3.5 min on 16 vCPUs (AMD EPYC).", "pydefect, finite-size charge corrections, 9 runs: 2 to 3 s each on 4 vCPUs, summing to 22 s.", "Its runs, timed or not, include those on the perfect crystal, and the semilocal search for the defect's structures."]}}